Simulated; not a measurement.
{"formula": "ScMgAgSn", "space_group": "Pmmm", "property": "plasma frequency and Fermi velocity", "method": {"name": "r²SCAN", "program": "The DFT code and BoltzTraP2 26.3.1", "known_error": "In our tests on 28 metals, its plasma frequencies missed the measured ones by 13% in the median and were mostly too high, most of all in the magnets Fe and FeSn, at 1.7 and 2.6 times the measured."}, "notes": ["BoltzTraP2 interpolated the bands from 396 irreducible k-points. The sums over the Fermi surface are at 300 K, without spin–orbit coupling. The plasma frequency is Drude's, unscreened. All electrons are taken to have one mean free path λ, which isn't calculated. Correlations that make electrons heavier are left out."], "structure": {"cell": {"a": 4.079, "b": 4.348, "c": 4.652}, "sites": [["Sc", "1a", 0, 0, 0], ["Mg", "1g", 0, 0.5, 0.5], ["Ag", "1d", 0.5, 0, 0.5], ["Sn", "1f", 0.5, 0.5, 0]], "relaxed_in": "r²SCAN", "starting_structure": "a calculated one from the Alexandria database"}, "values": {"plasma_frequency_eV": 4.85, "rms_fermi_velocity_1e5_m_per_s": 6.62, "resistivity_times_mean_free_path_1e-16_ohm_m2": 15.0, "lowest_plasma_frequency_eV": 4.56, "highest_plasma_frequency_eV": 5.06, "resistivity_times_mean_free_path_along_best_axis_1e-16_ohm_m2": 14.4, "resistivity_times_mean_free_path_along_worst_axis_1e-16_ohm_m2": 15.5}, "ground_state": {"method": "r²SCAN", "program": "dft", "energy_above_hull_meV_per_atom": 57, "magnetic_order": "none"}, "notes_on_the_results": {"notes": ["The plasma frequency is 5.06 eV along b, 4.92 along a and 4.56 along c, with a root mean square of 4.85. On their own k-mesh, these sums have 0.42 states per eV and atom at the Fermi level.", "The resistivity times λ is 14.4 × 10⁻¹⁶ Ω m² along b, 15.1 along a and 15.5 along c, with a harmonic mean of 15.0."]}, "run_times": {"this_property": ["r²SCAN single point with band energies, 3 runs (4 atoms, 504 k-points): from 11 s (bands at 160 k-points) to 15 s (bands at 320 k-points) on 4 vCPUs (AMD EPYC), summing to 39 s.", "BoltzTraP2, band interpolation and Boltzmann transport, 2 runs (4 atoms, 5 bands): 8 s (160 irreducible k-points) and 8 s (396 irreducible k-points) on 4 vCPUs (AMD EPYC).", "Together these used 3.7 vCPU-minutes."]}}